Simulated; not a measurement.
{"series": "Substitutes for Si, and its vacancy, at the perfect 60° dislocation (glide set) in Si", "what_changes": "the defect", "about": "These values are gathered from the members' own records, and the series may have further members that aren't given here. A pair of members is compared in the methods that have both. The methods disagree on it if two put it in opposite orders, each by more than any stated margin, and it's otherwise too close to tell if one is within that margin. Signs are counted likewise. A percentage is null where the mean size is within the margin. Agreement between methods doesn't show that they're right.", "quantities": [{"quantity": "the binding energy at the best place found, with the Fermi level at mid-gap unless a note says otherwise, in eV (positive for attraction)", "methods_and_checks": ["Plane-wave PAW DFT, on periodic arrays of dislocations 1 to 4 nm apart. r²SCAN relaxed the structures, and the other methods are single points. This kind of calculation missed its small check against measurements. In Si, r²SCAN binds neutral O 44% and neutral B 90% more strongly than measured, and neutral Au 53% more weakly, though measurements average over sites. A weaker check of sites, mostly against images of nitride alloys, passed with 9 of 10: in eight cases in GaN, AlN and diamond (four from one experiment) r²SCAN puts the solute on the observed side of the core, as its size alone would, and in GaN it picks the dislocation that gathers more Al, but not the one that gathers more Mg. Binding energies in other hosts, and the charge levels, are unchecked."], "members": [{"member": "vacancy", "note": "In r²SCAN the clean cell would itself take up charge at that Fermi level, so the neutral line isn't the true reference there.", "r²SCAN": 3.44, "HSE06": 3.64, "dielectric-dependent r²SCAN hybrid": 3.59}, {"member": "Be", "note": "Its charge is 0 at the core and −2 in the perfect crystal. In r²SCAN the clean cell would itself take up charge at that Fermi level, so the neutral line isn't the true reference there.", "r²SCAN": 0.88, "HSE06": 0.98, "dielectric-dependent r²SCAN hybrid": 0.91}, {"member": "B", "note": "Its charge is −1 at the core and −1 in the perfect crystal. In r²SCAN the clean cell would itself take up charge at that Fermi level, so the neutral line isn't the true reference there.", "r²SCAN": 0.56, "HSE06": 0.56, "dielectric-dependent r²SCAN hybrid": 0.57}, {"member": "C", "note": "In r²SCAN the clean cell would itself take up charge at that Fermi level, so the neutral line isn't the true reference there.", "r²SCAN": 1.33, "HSE06": 1.37, "dielectric-dependent r²SCAN hybrid": 1.37}, {"member": "N", "note": "In r²SCAN the clean cell would itself take up charge at that Fermi level, so the neutral line isn't the true reference there.", "r²SCAN": 2.13, "HSE06": 2.18, "dielectric-dependent r²SCAN hybrid": 2.2}, {"member": "O", "note": "In r²SCAN the clean cell would itself take up charge at that Fermi level, so the neutral line isn't the true reference there.", "r²SCAN": 2.88, "HSE06": 3.02, "dielectric-dependent r²SCAN hybrid": 2.99}, {"member": "Mg", "note": "Its charge is 0 at the core and −1 in the perfect crystal. In r²SCAN the clean cell would itself take up charge at that Fermi level, so the neutral line isn't the true reference there.", "r²SCAN": 1.74, "HSE06": 1.88, "dielectric-dependent r²SCAN hybrid": 1.74}, {"member": "Al", "note": "Its charge is −1 at the core and −1 in the perfect crystal. In r²SCAN the clean cell would itself take up charge at that Fermi level, so the neutral line isn't the true reference there.", "r²SCAN": 0.8, "HSE06": 0.82, "dielectric-dependent r²SCAN hybrid": 0.82}, {"member": "S", "note": "Its charge is 0 at the core and +1 in the perfect crystal. In r²SCAN the clean cell would itself take up charge at that Fermi level, so the neutral line isn't the true reference there.", "r²SCAN": 1.76, "HSE06": 1.74, "dielectric-dependent r²SCAN hybrid": 1.81}, {"member": "Ti", "note": "In r²SCAN the clean cell would itself take up charge at that Fermi level, so the neutral line isn't the true reference there.", "r²SCAN": 1.53, "HSE06": 1.51, "dielectric-dependent r²SCAN hybrid": 1.5}, {"member": "V", "note": "Its charge is 0 at the core and −1 in the perfect crystal. The main value in HSE06 and the dielectric-dependent r²SCAN hybrid is for another structure at the core, which was relaxed with 3 μB, while r²SCAN's has 1. In r²SCAN the clean cell would itself take up charge at that Fermi level, so the neutral line isn't the true reference there.", "r²SCAN": 1.24, "HSE06": 1.31, "dielectric-dependent r²SCAN hybrid": 1.2}, {"member": "Cr", "note": "In r²SCAN the clean cell would itself take up charge at that Fermi level, so the neutral line isn't the true reference there.", "r²SCAN": 1.13, "HSE06": 1.43, "dielectric-dependent r²SCAN hybrid": 1.24}, {"member": "Mn", "note": "In r²SCAN the clean cell would itself take up charge at that Fermi level, so the neutral line isn't the true reference there.", "r²SCAN": 1.38, "HSE06": 1.49, "dielectric-dependent r²SCAN hybrid": 1.42}, {"member": "Fe", "note": "Its charge is 0 at the core and −1 in the perfect crystal. In r²SCAN the clean cell would itself take up charge at that Fermi level, so the neutral line isn't the true reference there.", "r²SCAN": 1.54, "HSE06": 1.44, "dielectric-dependent r²SCAN hybrid": 1.43}, {"member": "Co", "note": "Its charge is 0 at the core and −1 in the perfect crystal. In r²SCAN the clean cell would itself take up charge at that Fermi level, so the neutral line isn't the true reference there.", "r²SCAN": 1.59, "HSE06": 1.84, "dielectric-dependent r²SCAN hybrid": 1.7}, {"member": "Ni", "note": "Its charge is 0 at the core and −1 in the perfect crystal. In r²SCAN the clean cell would itself take up charge at that Fermi level, so the neutral line isn't the true reference there.", "r²SCAN": 1.97, "HSE06": 2.22, "dielectric-dependent r²SCAN hybrid": 2.03}, {"member": "Cu", "note": "Its charge is 0 at the core and −1 in the perfect crystal. In r²SCAN the clean cell would itself take up charge at that Fermi level, so the neutral line isn't the true reference there.", "r²SCAN": 1.75, "HSE06": 1.98, "dielectric-dependent r²SCAN hybrid": 1.86}, {"member": "Zn", "note": "Its charge is 0 at the core and −1 in the perfect crystal. In r²SCAN the clean cell would itself take up charge at that Fermi level, so the neutral line isn't the true reference there.", "r²SCAN": 1.07, "HSE06": 1.21, "dielectric-dependent r²SCAN hybrid": 1.11}, {"member": "Ga", "note": "Its charge is −1 at the core and −1 in the perfect crystal. In r²SCAN the clean cell would itself take up charge at that Fermi level, so the neutral line isn't the true reference there.", "r²SCAN": 0.61, "HSE06": 0.66, "dielectric-dependent r²SCAN hybrid": 0.63}, {"member": "Ge", "note": "In r²SCAN the clean cell would itself take up charge at that Fermi level, so the neutral line isn't the true reference there.", "r²SCAN": 0.16, "HSE06": 0.17, "dielectric-dependent r²SCAN hybrid": 0.16}, {"member": "As", "note": "Its charge is +1 at the core and +1 in the perfect crystal. In r²SCAN the clean cell would itself take up charge at that Fermi level, so the neutral line isn't the true reference there.", "r²SCAN": 0.29, "HSE06": 0.27, "dielectric-dependent r²SCAN hybrid": 0.29}, {"member": "Se", "note": "Its charge is 0 at the core and +1 in the perfect crystal. In r²SCAN the clean cell would itself take up charge at that Fermi level, so the neutral line isn't the true reference there.", "r²SCAN": 1.32, "HSE06": 1.29, "dielectric-dependent r²SCAN hybrid": 1.36}, {"member": "Zr", "note": "In r²SCAN the clean cell would itself take up charge at that Fermi level, so the neutral line isn't the true reference there.", "r²SCAN": 1.69, "HSE06": 1.69, "dielectric-dependent r²SCAN hybrid": 1.68}, {"member": "Nb", "note": "Its charge is +1 at the core and 0 in the perfect crystal. In r²SCAN the clean cell would itself take up charge at that Fermi level, so the neutral line isn't the true reference there.", "r²SCAN": 1.71, "HSE06": 1.79, "dielectric-dependent r²SCAN hybrid": 1.68}, {"member": "Mo", "note": "In r²SCAN the clean cell would itself take up charge at that Fermi level, so the neutral line isn't the true reference there. Its record lists other doubts.", "r²SCAN": 0.98, "HSE06": 1.04, "dielectric-dependent r²SCAN hybrid": 0.91}, {"member": "Ru", "note": "In r²SCAN the clean cell would itself take up charge at that Fermi level, so the neutral line isn't the true reference there.", "r²SCAN": 0.65, "HSE06": 0.85, "dielectric-dependent r²SCAN hybrid": 0.69}, {"member": "Rh", "note": "Its charge is −1 at the core and +1 in the perfect crystal. In r²SCAN the clean cell would itself take up charge at that Fermi level, so the neutral line isn't the true reference there.", "r²SCAN": 1.13, "HSE06": 1.33, "dielectric-dependent r²SCAN hybrid": 1.25}, {"member": "Pd", "note": "In r²SCAN the clean cell would itself take up charge at that Fermi level, so the neutral line isn't the true reference there.", "r²SCAN": 1.93, "HSE06": 2.14, "dielectric-dependent r²SCAN hybrid": 2.05}, {"member": "Ag", "note": "Its charge is +1 at the core and 0 in the perfect crystal. In r²SCAN the clean cell would itself take up charge at that Fermi level, so the neutral line isn't the true reference there.", "r²SCAN": 1.66, "HSE06": 1.85, "dielectric-dependent r²SCAN hybrid": 1.7}, {"member": "Cd", "note": "Its charge is −1 at the core and −1 in the perfect crystal. In r²SCAN the clean cell would itself take up charge at that Fermi level, so the neutral line isn't the true reference there.", "r²SCAN": 1.49, "HSE06": 1.55, "dielectric-dependent r²SCAN hybrid": 1.53}, {"member": "In", "note": "Its charge is −1 at the core and −1 in the perfect crystal. In r²SCAN the clean cell would itself take up charge at that Fermi level, so the neutral line isn't the true reference there.", "r²SCAN": 1.21, "HSE06": 1.24, "dielectric-dependent r²SCAN hybrid": 1.23}, {"member": "Sn", "note": "In r²SCAN the clean cell would itself take up charge at that Fermi level, so the neutral line isn't the true reference there.", "r²SCAN": 0.81, "HSE06": 0.81, "dielectric-dependent r²SCAN hybrid": 0.82}, {"member": "Sb", "note": "Its charge is +1 at the core and +1 in the perfect crystal. In r²SCAN the clean cell would itself take up charge at that Fermi level, so the neutral line isn't the true reference there.", "r²SCAN": 0.5, "HSE06": 0.47, "dielectric-dependent r²SCAN hybrid": 0.49}, {"member": "Te", "note": "Its charge is +1 at the core and +2 in the perfect crystal. In r²SCAN the clean cell would itself take up charge at that Fermi level, so the neutral line isn't the true reference there.", "r²SCAN": 0.96, "HSE06": 0.8, "dielectric-dependent r²SCAN hybrid": 0.94}, {"member": "Hf", "note": "In r²SCAN the clean cell would itself take up charge at that Fermi level, so the neutral line isn't the true reference there.", "r²SCAN": 1.51, "HSE06": 1.48, "dielectric-dependent r²SCAN hybrid": 1.49}, {"member": "Ta", "note": "Its charge is +1 at the core and 0 in the perfect crystal. In r²SCAN the clean cell would itself take up charge at that Fermi level, so the neutral line isn't the true reference there.", "r²SCAN": 1.77, "HSE06": 1.84, "dielectric-dependent r²SCAN hybrid": 1.75}, {"member": "W", "note": "In r²SCAN the clean cell would itself take up charge at that Fermi level, so the neutral line isn't the true reference there.", "r²SCAN": 1.06, "HSE06": 1.11, "dielectric-dependent r²SCAN hybrid": 0.99}, {"member": "Re", "note": "Its charge is −1 at the core and −1 in the perfect crystal. In r²SCAN the clean cell would itself take up charge at that Fermi level, so the neutral line isn't the true reference there.", "r²SCAN": 0.91, "HSE06": 1.17, "dielectric-dependent r²SCAN hybrid": 0.96}, {"member": "Ir", "note": "Its charge is −1 at the core and +1 in the perfect crystal. In r²SCAN the clean cell would itself take up charge at that Fermi level, so the neutral line isn't the true reference there.", "r²SCAN": 0.97, "HSE06": 1.17, "dielectric-dependent r²SCAN hybrid": 1.08}, {"member": "Pt", "note": "In r²SCAN the clean cell would itself take up charge at that Fermi level, so the neutral line isn't the true reference there.", "r²SCAN": 1.65, "HSE06": 1.82, "dielectric-dependent r²SCAN hybrid": 1.75}, {"member": "Au", "note": "In r²SCAN the clean cell would itself take up charge at that Fermi level, so the neutral line isn't the true reference there.", "r²SCAN": 1.59, "HSE06": 1.74, "dielectric-dependent r²SCAN hybrid": 1.65}, {"member": "Tl", "note": "Its charge is −1 at the core and −1 in the perfect crystal. In r²SCAN the clean cell would itself take up charge at that Fermi level, so the neutral line isn't the true reference there.", "r²SCAN": 1.26, "HSE06": 1.28, "dielectric-dependent r²SCAN hybrid": 1.28}, {"member": "Pb", "note": "In r²SCAN the clean cell would itself take up charge at that Fermi level, so the neutral line isn't the true reference there.", "r²SCAN": 1.02, "HSE06": 1.0, "dielectric-dependent r²SCAN hybrid": 1.02}, {"member": "Bi", "note": "Its charge is +1 at the core and +1 in the perfect crystal. In r²SCAN the clean cell would itself take up charge at that Fermi level, so the neutral line isn't the true reference there.", "r²SCAN": 0.8, "HSE06": 0.76, "dielectric-dependent r²SCAN hybrid": 0.8}], "agreement": {"margin": 0.03, "all methods": {"on_each_member's_sign": {"agree": 44, "disagree": 0}, "on_each_pair's_order": {"agree": 861, "disagree": 36, "too_close_to_tell": 49}}, "HSE06 against r²SCAN": {"on_each_member's_sign": {"agree": 44, "disagree": 0}, "on_each_pair's_order": {"agree": 867, "disagree": 32, "too_close_to_tell": 47}, "mean_difference": 0.0814, "mean_absolute_difference_as_percent_of_the_mean_size": 7.7, "mean_absolute_difference_in_changes_between_members_as_percent_of_their_mean_size": 18.4}, "dielectric-dependent r²SCAN hybrid against r²SCAN": {"on_each_member's_sign": {"agree": 44, "disagree": 0}, "on_each_pair's_order": {"agree": 891, "disagree": 8, "too_close_to_tell": 47}, "mean_difference": 0.0298, "mean_absolute_difference_as_percent_of_the_mean_size": 3.7, "mean_absolute_difference_in_changes_between_members_as_percent_of_their_mean_size": 9.7}}}]}